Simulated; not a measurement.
{"material": "amorphous SiO₂/largely crystalline HfO₂ with an oxide layer of 75% Sn and 25% Al", "family": "dipole layers between amorphous silica and largely crystalline hafnia", "design": {"dopant": "Sn", "codopant": "Al", "share": 25}, "added_cations_1e14_per_cm2": {"Al": 1.81, "Sn": 5.44}, "method": "Learned potentials made this structure. NEP89 quenched the two films, and PET-MAD relaxed them, and then, with every mass set to 25 u, melted the middle of the stack at 5000 K, held it at 3200 K for 4.5 ps, cooled it to 1400 K in 9 ps and then to 100 K, and relaxed it. r²SCAN at 500 eV (PAW, Γ point, dipole correction) then relaxed it for up to 12 steps, towards 0.12 eV/Å. Atoms tagged 0 stayed where the potentials put them, and those tagged 2 moved as one body. The undoped stacks' and crystalline oxides' values were calculated beforehand in the DFT code, with the same PAW files. A threshold shift is the vacuum step of a blank, which is the same stack with a layer of HfO₂, less this stack's.", "check_against_measurements": "This method missed its check: for six elements, differences between mean shifts were 0.32 V off, where 0.25 was allowed and predicting no change gives 0.44. That supports a large change's direction, and not its size. The other quantities are unchecked. Measured with Al alone, in other stacks: +40 mV for each 10¹⁴/cm² (Suarez-Segovia et al., IEEE Electron Device Letters), and +0.12 V for 0.56 nm of its oxide (Zheng et al., IEEE Transactions on Electron Devices, 2022). No measured shift was compared for Sn.", "limits": "There is no silicon channel, gate metal or fixed charge, and the layer was put at the interface by hand. The potentials have no explicit long-range electrostatics. PET-MAD's energies favour large dipoles more than r²SCAN's do, so it probably exaggerates differences between layers. The slab's free faces can set its gap. The melt's height is fixed by an assumed volume for each oxide, which the added thickness mostly repeats.", "note": "This is one small glass. Its step scatters from glass to glass by 0.6 to 1.2 V, depending on the layer, so only the mean of many is a prediction. A state's shares are as the DFT code divides it among the atoms, and another division would give other shares.", "zero_of_the_shifts": "The blank only adds HfO₂ to HfO₂, which should shift nothing, yet its vacuum step lies 0.26 ± 0.05 V from that of the stack with no layer, for an unknown cause. So the zero of these shifts is unsure by about that much, and those from the blank were mostly more negative than the measured ones.", "threshold_shift_of_all_cells_V": {"mean": 0.015, "standard_error": 0.067, "cells": 117, "mean_from_the_stack_with_no_layer": 0.282}, "r2SCAN": {"vacuum_step_hafnia_less_silica_eV": -1.546, "slab_gap_eV": 1.436, "highest_filled_state_shares": {"O": 0.96, "Si": 0.03, "Hf": 0.0, "Al": 0.0, "Sn": 0.01}, "lowest_empty_state_shares": {"O": 0.56, "Si": 0.02, "Hf": 0.01, "Al": 0.0, "Sn": 0.4}, "threshold_shift_V": -0.276, "largest_force_left_eV_per_angstrom": 0.609, "dopants": {"Al": {"effective_coordination_number": 3.73, "oxygen_bond_angstrom": 1.778, "share_of_its_oxygens_on_Si": 0.43, "share_of_its_oxygens_on_Hf": 0.43}, "Sn": {"effective_coordination_number": 4.82, "oxygen_bond_angstrom": 2.01, "share_of_its_oxygens_on_Si": 0.35, "share_of_its_oxygens_on_Hf": 0.65}}, "Si_O_Si_bridges": 41, "oxygens_on_one_Si": 15, "O_O_bonds": 0}, "structure_from_the_learned_potentials": {"cell_angstrom": [10.5, 10.5, 29.0], "elements": "O O Si O O O O O O Si Si Si Si O O Si O Si O O O Si Si O O Si O O Si O O O O Si O Si Si O O Si O O O O O O O O Si O O O Si O O O O Si Si Si Si O Si Si O O O O O Si O O Hf O O Hf O Hf Hf O O O Hf Hf O O Hf O Hf O Hf O O O Hf O Hf O O O O O Hf O O O O O O O O O O O O O O O O Hf O O Hf Hf O O O Hf O O Hf Hf O O O Hf O O Hf Hf O Hf Hf Hf O O Al Sn O O O O Sn O O Sn O Sn O O O O Sn O Sn O Al", "tags": "11001001010010001110111011101010100111100110100101100101011000010011101021212121212121112222221211111221222211121111211111121122221122221221212211111111111111111111111", "positions_angstrom": [[0.836, 4.845, 14.663], [4.573, 8.456, 9.887], [0.344, 5.976, 6.165], [9.718, 9.804, 5.353], [5.861, 1.983, 9.977], [4.152, 6.838, 7.852], [7.251, 0.693, 5.238], [7.401, 4.186, 15.299], [0.529, 8.757, 7.472], [6.83, 1.001, 10.788], [0.458, 9.596, 8.844], [3.5, 6.407, 6.425], [4.145, 8.08, 14.065], [6.832, 5.11, 6.715], [0.654, 3.058, 7.896], [5.507, 4.121, 6.583], [7.12, 10.333, 9.696], [9.983, 7.792, 10.88], [7.771, 5.654, 9.031], [6.113, 8.684, 7.857], [1.39, 2.094, 10.341], [4.551, 2.651, 9.308], [7.48, 5.949, 10.59], [4.323, 5.068, 5.968], [0.036, 8.074, 12.381], [2.208, 0.731, 9.641], [3.276, 6.377, 10.601], [5.189, 3.599, 8.091], [0.716, 3.308, 9.488], [5.562, 2.706, 5.711], [5.957, 6.419, 10.831], [8.28, 10.356, 7.441], [8.123, 1.911, 11.27], [6.818, 10.139, 8.124], [4.544, 0.043, 5.321], [0.38, 3.445, 13.876], [1.753, 5.874, 10.672], [6.207, 0.369, 12.108], [9.823, 9.062, 9.883], [5.759, 1.071, 5.874], [3.595, 9.379, 7.472], [4.445, 7.744, 12.507], [7.71, 4.562, 11.415], [9.48, 6.137, 7.094], [1.414, 5.616, 12.234], [8.721, 3.647, 7.445], [3.735, 7.748, 5.463], [1.92, 9.571, 9.597], [0.486, 8.895, 5.838], [9.802, 3.629, 10.204], [0.124, 8.246, 15.232], [1.92, 6.02, 6.642], [4.563, 8.34, 8.276], [9.579, 3.49, 12.903], [1.916, 9.595, 5.393], [3.947, 3.423, 10.646], [0.292, 7.362, 5.268], [4.567, 7.252, 10.977], [8.81, 3.367, 11.451], [8.717, 0.44, 5.969], [3.476, 9.358, 5.843], [0.119, 4.393, 5.686], [10.071, 3.192, 6.68], [7.579, 0.627, 16.062], [9.642, 1.796, 5.968], [0.574, 0.648, 8.468], [3.058, 0.518, 11.095], [3.396, 1.59, 8.769], [0.604, 6.881, 10.118], [8.234, 5.179, 7.582], [8.539, 7.073, 11.052], [5.866, 0.78, 7.471], [6.606, 5.905, 22.236], [6.866, 1.022, 14.64], [4.857, 7.019, 21.945], [1.227, 4.056, 16.702], [6.605, 4.532, 23.708], [4.818, 4.69, 19.607], [1.358, 3.242, 23.336], [6.601, 5.578, 20.143], [3.108, 4.533, 23.707], [3.462, 8.571, 17.048], [8.357, 8.492, 23.332], [3.737, 1.322, 15.602], [1.36, 9.747, 21.749], [3.534, 3.07, 19.703], [8.495, 5.234, 19.435], [1.984, 0.046, 15.685], [3.106, 5.905, 22.233], [3.106, 9.782, 23.708], [10.107, 0.659, 22.232], [10.107, 4.535, 23.709], [3.107, 2.092, 23.762], [6.607, 7.342, 23.761], [10.081, 9.228, 19.347], [1.358, 4.496, 21.752], [4.32, 6.82, 16.899], [7.689, 1.865, 17.189], [10.473, 2.712, 15.332], [8.777, 7.68, 19.061], [1.103, 7.964, 18.683], [8.355, 4.497, 21.753], [8.357, 3.241, 23.335], [10.159, 0.84, 20.078], [10.107, 2.093, 23.76], [3.106, 7.341, 23.758], [4.857, 1.77, 21.945], [10.107, 7.344, 23.76], [0.752, 2.121, 17.808], [1.47, 4.146, 18.768], [2.543, 7.81, 14.426], [8.355, 9.746, 21.748], [8.134, 7.557, 16.229], [0.414, 9.918, 17.648], [2.229, 6.094, 17.079], [9.248, 6.452, 14.194], [8.356, 7.021, 21.944], [6.032, 3.017, 18.948], [7.522, 5.203, 17.653], [8.191, 1.519, 19.284], [2.601, 2.824, 16.022], [6.508, 0.768, 20.095], [1.595, 8.576, 16.61], [6.606, 0.656, 22.235], [9.091, 0.133, 15.695], [10.275, 5.863, 20.15], [10.106, 9.785, 23.701], [1.358, 8.492, 23.332], [4.856, 9.743, 21.751], [1.358, 1.773, 21.945], [7.332, 8.442, 17.818], [1.51, 2.304, 19.685], [4.858, 4.494, 21.75], [6.608, 2.092, 23.761], [6.608, 9.783, 23.707], [4.857, 8.489, 23.334], [6.691, 9.941, 16.663], [8.357, 1.772, 21.944], [3.106, 0.656, 22.236], [0.808, 6.828, 13.725], [1.356, 7.022, 21.943], [4.672, 1.393, 19.337], [10.106, 5.907, 22.236], [4.858, 3.24, 23.334], [5.694, 7.49, 18.147], [8.464, 10.122, 18.569], [8.879, 8.206, 14.697], [3.05, 2.227, 11.981], [1.555, 2.648, 13.178], [8.943, 3.329, 19.359], [4.775, 4.9, 17.59], [1.653, 4.599, 9.694], [8.646, 5.598, 15.923], [4.159, 1.892, 13.623], [5.26, 2.764, 15.684], [6.138, 2.903, 13.757], [4.362, 0.996, 17.502], [6.391, 3.634, 17.013], [7.657, 8.971, 13.809], [10.071, 5.211, 17.247], [4.73, 9.593, 14.306], [2.833, 0.772, 20.045], [1.472, 6.087, 19.094], [3.242, 5.952, 20.032], [0.304, 0.934, 16.268], [4.914, 7.008, 15.047], [6.355, 10.06, 13.626]]}, "structure_after_r2SCAN": {"cell_angstrom": [10.5, 10.5, 29.0], "elements": "O O Si O O O O O O Si Si Si Si O O Si O Si O O O Si Si O O Si O O Si O O O O Si O Si Si O O Si O O O O O O O O Si O O O Si O O O O Si Si Si Si O Si Si O O O O O Si O O Hf O O Hf O Hf Hf O O O Hf Hf O O Hf O Hf O Hf O O O Hf O Hf O O O O O Hf O O O O O O O O O O O O O O O O Hf O O Hf Hf O O O Hf O O Hf Hf O O O Hf O O Hf Hf O Hf Hf Hf O O Al Sn O O O O Sn O O Sn O Sn O O O O Sn O Sn O Al", "tags": "11001001010010001110111011101010100111100110100101100101011000010011101021212121212121112222221211111221222211121111211111121122221122221221212211111111111111111111111", "positions_angstrom": [[0.786, 4.66, 14.557], [4.549, 8.479, 9.883], [0.344, 5.976, 6.165], [9.718, 9.804, 5.353], [5.559, 1.992, 10.053], [4.152, 6.838, 7.852], [7.251, 0.693, 5.238], [7.102, 3.863, 14.834], [0.529, 8.757, 7.472], [6.492, 0.973, 10.816], [0.458, 9.596, 8.844], [3.5, 6.407, 6.425], [3.947, 7.998, 13.981], [6.832, 5.11, 6.715], [0.654, 3.058, 7.896], [5.507, 4.121, 6.583], [7.075, 10.456, 9.711], [9.796, 7.876, 10.894], [7.773, 5.588, 9.06], [6.113, 8.684, 7.857], [1.283, 2.107, 10.338], [4.375, 2.697, 9.179], [7.358, 5.999, 10.554], [4.323, 5.068, 5.968], [-0.244, 7.994, 12.471], [2.12, 0.736, 9.541], [3.098, 6.434, 10.456], [5.189, 3.599, 8.091], [0.493, 3.238, 9.478], [5.562, 2.706, 5.711], [5.788, 6.329, 10.747], [8.28, 10.356, 7.441], [7.503, 2.109, 11.728], [6.818, 10.139, 8.124], [4.544, 0.043, 5.321], [0.357, 3.26, 13.778], [1.587, 5.914, 10.606], [5.885, 0.208, 12.069], [9.779, 9.168, 9.917], [5.759, 1.071, 5.874], [3.595, 9.379, 7.472], [4.324, 7.72, 12.433], [7.672, 4.695, 11.507], [9.48, 6.137, 7.094], [1.392, 5.554, 12.169], [8.721, 3.647, 7.445], [3.735, 7.748, 5.463], [1.884, 9.563, 9.636], [0.486, 8.895, 5.838], [9.486, 3.272, 10.143], [-0.119, 7.92, 15.191], [1.92, 6.02, 6.642], [4.563, 8.34, 8.276], [9.548, 3.364, 12.825], [1.916, 9.595, 5.393], [3.718, 3.645, 10.358], [0.292, 7.362, 5.268], [4.433, 7.221, 10.892], [8.613, 3.378, 11.492], [8.717, 0.44, 5.969], [3.476, 9.358, 5.843], [0.119, 4.393, 5.686], [10.071, 3.192, 6.68], [7.516, 0.412, 15.871], [9.642, 1.796, 5.968], [0.574, 0.648, 8.468], [3.072, 0.646, 10.978], [3.247, 1.636, 8.629], [0.421, 6.948, 10.174], [8.234, 5.179, 7.582], [8.301, 7.24, 10.957], [5.866, 0.78, 7.471], [6.386, 5.579, 22.0], [6.971, 0.785, 14.333], [4.637, 6.692, 21.709], [1.108, 3.813, 16.565], [6.385, 4.206, 23.472], [4.605, 4.397, 19.398], [1.139, 2.915, 23.1], [6.401, 5.257, 19.855], [2.888, 4.206, 23.47], [3.264, 8.349, 16.93], [8.138, 8.165, 23.096], [3.557, 0.941, 15.56], [1.14, 9.42, 21.513], [3.318, 2.778, 19.543], [8.279, 5.008, 19.097], [1.804, -0.226, 15.533], [2.886, 5.579, 21.997], [2.887, 9.456, 23.472], [9.887, 0.332, 21.996], [9.887, 4.208, 23.472], [2.888, 1.765, 23.526], [6.388, 7.015, 23.524], [9.822, 8.978, 19.149], [1.139, 4.17, 21.516], [4.119, 6.611, 16.753], [7.557, 1.664, 16.957], [10.392, 2.483, 15.174], [8.559, 7.389, 18.714], [0.876, 7.729, 18.581], [8.136, 4.17, 21.517], [8.138, 2.915, 23.099], [9.915, 0.57, 19.854], [9.887, 1.767, 23.524], [2.886, 7.015, 23.522], [4.637, 1.444, 21.709], [9.887, 7.018, 23.524], [0.601, 1.908, 17.664], [1.312, 3.937, 18.596], [2.36, 7.699, 14.31], [8.136, 9.42, 21.512], [7.863, 7.219, 15.904], [0.232, 9.697, 17.516], [1.996, 5.93, 16.927], [9.09, 6.118, 13.931], [8.137, 6.694, 21.708], [5.762, 2.694, 18.725], [7.288, 4.851, 17.249], [8.002, 1.265, 19.113], [2.514, 2.538, 15.896], [6.307, 0.479, 19.875], [1.381, 8.302, 16.538], [6.387, 0.329, 21.999], [9.011, -0.088, 15.533], [10.037, 5.577, 19.903], [9.886, 9.458, 23.465], [1.138, 8.165, 23.096], [4.637, 9.417, 21.515], [1.139, 1.447, 21.709], [7.154, 8.208, 17.486], [1.333, 2.092, 19.552], [4.638, 4.168, 21.514], [6.388, 1.765, 23.525], [6.388, 9.456, 23.471], [4.638, 8.163, 23.098], [6.529, 9.743, 16.323], [8.137, 1.446, 21.708], [2.887, 0.329, 22.0], [0.68, 6.651, 13.675], [1.137, 6.695, 21.707], [4.448, 1.079, 19.236], [9.886, 5.58, 22.0], [4.638, 2.914, 23.098], [5.552, 7.249, 17.925], [8.225, 9.874, 18.321], [8.713, 7.872, 14.397], [2.955, 2.416, 11.705], [1.585, 2.523, 13.105], [8.667, 3.1, 19.067], [4.552, 4.608, 17.338], [1.258, 4.628, 9.717], [8.456, 5.284, 15.622], [4.309, 2.413, 13.193], [5.237, 2.17, 15.52], [6.17, 2.5, 13.668], [4.07, 0.639, 17.396], [6.115, 3.312, 16.829], [7.48, 8.711, 13.602], [9.831, 4.865, 16.98], [4.508, 9.553, 14.248], [2.589, 0.489, 19.838], [1.277, 5.864, 18.96], [3.074, 5.7, 19.8], [0.179, 0.712, 16.153], [4.742, 6.925, 14.926], [6.183, 9.779, 13.489]]}, "run_times": ["melt and quench of 2 cells with the learned potential PET-MAD, 64 runs (167 atoms): 3,048 to 6,376 s each on 4 vCPUs (AMD EPYC, Intel Xeon).", "r²SCAN relaxation, 128 runs (167 atoms): 121 to 1,069 s each on 16 vCPUs (AMD EPYC, Intel Xeon).", "HSE06 single point, 2 runs (167 atoms): 649 to 962 s each on 16 vCPUs (Intel Xeon)."]}